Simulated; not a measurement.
{"formula": "AlSe", "space_group": "R-3m", "property": "spin–orbit splittings at the band edges", "method": {"name": "r²SCAN with spin–orbit coupling", "program": "dft", "known_error": "In our tests on 11 semiconductors with no atom heavier than tellurium, r²SCAN's split-off energies were typically 5% under the measured ones (in Carrier and Wei, arXiv:cond-mat/0403409), while its gaps are usually too narrow, and its spin splittings have had only one test against measurement (Sakano et al., arXiv:1205.3005)."}, "notes": ["The bands, and so the gap, were made self-consistent with spin–orbit coupling, with no atom moved.", "The crystal has an inversion, which with time reversal keeps every level twofold, so no band's spins are split.", "Coordinates of k are in the reciprocal axes of the conventional cell.", "The remaining notes are on the crystal's structure and ground state.", "The gap in r²SCAN+rVV10 is typically 20 to 30% too narrow, by our tests."], "caution": "The crystal's structure or ground state is in some doubt; see the notes after the results.", "values": {"r²SCAN_gap_without_the_coupling_eV": 1.48, "r²SCAN_gap_with_the_coupling_eV": 1.46, "valence_top_at": "zone-boundary point k = (0, 0, 1.5)", "conduction_bottom_at": "zone-boundary point k = (0, 0.5, 1)", "valence_spin_splitting_meV": 0, "valence_spin_splitting_coefficient_α_eV_Å": 0, "conduction_spin_splitting_meV": 0, "conduction_spin_splitting_coefficient_α_eV_Å": 0}, "structure": {"cell": {"a": 3.758, "c": 24.601}, "sites": [["Al", "6c", 0, 0, 0.0522], ["Se", "6c", 0, 0, 0.2348]], "relaxed_in": "r²SCAN+rVV10", "starting_structure": "a guess, made by putting other elements into a known structure and scaling its cell"}, "ground_state": {"method": "r²SCAN+rVV10", "program": "dft", "energy_above_hull_meV_per_atom": 17, "magnetic_order": "none"}, "notes_on_the_results": {"notes": ["Without the coupling, neither edge is a threefold level that lies clear of the other bands, so no split-off energy is given.", "The remaining notes are on the crystal's structure and ground state.", "The crystal's relaxation moved far from the starting structure.", "Another structure of this formula, one built by analogy with a form of GaSe, in space group R3m, lies 5 meV per atom below the crystal."]}, "run_times": {"this_property": ["r²SCAN single point, 2 runs (4 atoms): 4 s (100 k-points) and 5 s (400 k-points) on 4 vCPUs (AMD EPYC).", "r²SCAN single point with band energies, 2 runs (4 atoms, 100 k-points): 4 s (bands at 80 k-points) and 9 s (bands at 20 k-points) on 4 vCPUs.", "r²SCAN+SOC single point with band energies (4 atoms, 100 k-points, with a search for the band edges over many further k-points): 4 s on 16 vCPUs (AMD EPYC).", "Together these used 2.5 vCPU-minutes."]}}